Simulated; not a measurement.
{"formula": "La(OH)2F", "space_group": "P2_1/m", "property": "electric field gradients and quadrupole couplings", "method": {"name": "r²SCAN", "program": "dft", "known_error": "In our tests on 74 crystals, 83 quadrupole couplings of various elements lay typically 10% from the measured ones, and within 25% four times in five, though small ones can be far off."}, "notes": ["The gradients are for atoms at rest. Vzz is the tensor's principal value of largest size. A coupling is the size of eQVzz/h, for the isotope's tabulated quadrupole moment Q (Stone, IAEA, INDC(NDS)-0833, 2021). A site's number counts its element's sites in the structure's order.", "Our tests had no ²H. Where water or a CH₃, NH₃ or NH₄ group turns, a measured coupling is an average, and can be far smaller.", "The remaining notes are on the crystal's structure and ground state.", "The gap in r²SCAN is typically 20 to 30% too narrow, by our tests."], "caution": "Some of these results are doubtful; see the notes after them.", "structure": {"cell": {"a": 6.369, "b": 3.856, "c": 6.493, "beta": 120.32}, "sites": [["La", "2e", 0.162, 0.25, 0.3277], ["O", "2e", 0.108, 0.25, 0.917], ["O", "2e", 0.8044, 0.25, 0.3914], ["H", "2e", 0.2432, 0.25, 0.8899], ["H", "2e", 0.6415, 0.25, 0.2566], ["F", "2e", 0.5794, 0.25, 0.6806]], "relaxed_in": "r²SCAN", "starting_structure": "a calculated one, made by putting other elements into a structure from the Materials Project or the Crystallography Open Database and relaxing it with the learned potential PET-OMat"}, "values": {"sites": {"La": {"Vzz_1e21_V_per_m2": 4.46, "asymmetry": 0.92, "Vzz_axis": "at 46° to its shortest bond (to F)", "isotope": "139La", "quadrupole_coupling_size_MHz": 22.2, "highest_NQR_line_MHz": 4.32}, "O1": {"Vzz_1e21_V_per_m2": 13.2, "asymmetry": 0.07, "isotope": "17O", "quadrupole_coupling_size_MHz": 8.19, "highest_NQR_line_MHz": 2.46}, "O2": {"Vzz_1e21_V_per_m2": 13.5, "asymmetry": 0.02, "isotope": "17O", "quadrupole_coupling_size_MHz": 8.33, "highest_NQR_line_MHz": 2.5}, "H1": {"Vzz_1e21_V_per_m2": 4.6, "asymmetry": 0.01, "isotope": "2H", "quadrupole_coupling_size_MHz": 0.318, "highest_NQR_line_MHz": 0.239}, "H2": {"Vzz_1e21_V_per_m2": 4.61, "asymmetry": 0.01, "isotope": "2H", "quadrupole_coupling_size_MHz": 0.319, "highest_NQR_line_MHz": 0.24}, "F": {"Vzz_1e21_V_per_m2": -1.86, "asymmetry": 0.46}}}, "ground_state": {"method": "r²SCAN", "program": "dft", "energy_above_hull_meV_per_atom": 0, "magnetic_order": "none"}, "notes_on_the_results": {"notes": ["Where the asymmetry is near 1, Vzz's sign and axis say little."]}, "run_times": {"this_property": ["r²SCAN single point with electric field gradients (12 atoms, 288 k-points): 24 s on 4 vCPUs (Intel Xeon)."]}}